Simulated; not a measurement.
{"formula": "Mg2ZrNb3N6", "space_group": "C2/m", "property": "optical response and colour of a metal", "method": {"name": "r²SCAN", "program": "dft", "known_error": "In our tests on 21 metals, its reflectance near 633 nm missed the measured one by 4 percentage points in the median, but by 19 to 28 in copper, TiN and AuAl₂, and in an earlier test by 38 in VN."}, "notes": ["The spectrum is that of independent particles, without local fields or spin–orbit coupling. The free electrons' damping isn't calculated, but taken as 0.1 eV. The transitions between bands are smeared by 0.1 eV, and their lifetimes, which would smooth peaks and dips, are left out.", "The lowest plasmon is taken as the first energy at which ε₁ rises through zero with an ε₂ under 2, or under 5 if that zero is sharp. The strongest peak of energy loss can lie far higher. Over 8 eV ε₁ often grazes zero, so the plasmon can be many eV wide, and another zero could have counted. Its energy hasn't been tested against measurement."], "structure": {"cell": {"a": 5.349, "b": 9.266, "c": 5.481, "beta": 108.62}, "sites": [["Mg", "4g", 0, 0.335, 0], ["Zr", "2a", 0, 0, 0], ["Nb", "2d", 0, 0.5, 0.5], ["Nb", "4h", 0, 0.1817, 0.5], ["N", "4i", 0.2512, 0, 0.7379], ["N", "8j", 0.2499, 0.3303, 0.7553]], "relaxed_in": "r²SCAN", "starting_structure": "a calculated one from the Alexandria database"}, "values": {"unscreened_plasma_energy_of_free_electrons_eV": 3.51, "least_unscreened_plasma_energy_over_polarisations_eV": 2.51, "polarisation_of_plasmon_and_onset": "in the direction in which the crystal conducts best", "lowest_plasmon_eV": 13.91, "interband_onset_eV": null, "reflectance_percent": {"450 nm": 37, "550 nm": 45, "633 nm": 52, "650 nm": 52}, "permittivity_at_633_nm": {"ε1": -3.3, "ε2": 10}, "interband_ε2": {"0.5 eV": 8.7, "0.75 eV": 27, "1 eV": 26, "1.25 eV": 21, "1.5 eV": 19, "2 eV": 9.0, "3 eV": 10, "5 eV": 3.6}, "plasmonic_quality_−ε1/ε2_at_633_nm": 0.32, "colour_CIELAB": {"L*": 73, "a*": 5, "b*": 10, "C*": 11}, "sunlight_absorbed_by_an_opaque_piece_percent": 51, "daylight_through_a_10_nm_film_percent": 45, "width_of_hyperbolic_range_eV": 0.46, "absorption_of_a_small_sphere_in_water_um2_per_um3": {"400 to 700 nm": 21, "700 to 1350 nm": 5.4}, "mean_interband_ε2_from_800_to_2500_nm": 22}, "ground_state": {"method": "r²SCAN", "program": "dft", "energy_above_hull_meV_per_atom": 94, "magnetic_order": "none"}, "notes_on_the_results": {"notes": ["A reflectance is a flat surface's at normal incidence, and the colour is that of its mirror reflection in daylight. They and ε are means over polarisations. The film is free-standing, and the sunlight is AM1.5G. The sphere is far smaller than the wavelength, and a value for a range is a mean over photon energy.", "The crystal is so anisotropic that the film is calculated from the whole tensor of ε, and not from its mean. The film's value is the daylight that passes through flat grains which are much wider than the wavelength, averaged over all their orientations, for unpolarised light that falls face on. A single crystal 10 nm thick would pass 35 to 58%, depending on its orientation. A film whose grains are far smaller than its thickness would pass 44%, by Bruggeman's effective medium. We haven't tested either model of the grains against a measured film, and grains of a size between them can give a value outside both.", "The free electrons' plasma energy is 3.51 eV (4.3 perpendicular to the bc plane, 3.5 along b and 2.5 along c). The plasmon is given for light polarised in the direction in which the crystal conducts best. That polarisation's ε₁ first rises through zero at 0.60 eV, but with an ε₂ of 22 that is too damped to count as a plasmon. The lowest zero that is sharp, or has little loss, is the plasmon at 13.91 eV.", "Up to 8 eV, the mean ε₂ of the transitions between bands has local peaks of 33 at 0.9 eV, 11 at 2.9 eV and 11 at 6.8 eV. For light polarised in the direction in which the crystal conducts best, the ε₂ of the transitions between bands is already over 1 at 0.3 eV, the lowest energy that is looked at, so no onset is given. A clear window, in which it stays under 1 just above the plasmon, is looked for only where the plasmon lies under 5 eV.", "At 633 nm, by axis, ε is −13 + 22i along b, −6.0 + 6.3i at 3° from a and 9.5 + 2.6i nearly perpendicular to the ab plane. Depending on the polarisation, the reflectance runs from 27 to 69%, a contrast of 42 points.", "Between 0.5 and 5 eV, a small sphere of it in water absorbs with its most prominent peak at 3.36 eV, where its cross-section for each volume is 38 μm² per μm³ and ε is 0.05 + 4.8i for the polarisation that absorbs most. The sphere's plasmon needs ε₁ near −3.5 and a small ε₂.", "From 1.45 eV to 1.91 eV the crystal is hyperbolic: ε₁ is negative for one polarisation and positive for another, and in both larger in size than ε₂. The loss matters least at 1.64 eV, where ε is −12 + 11i at 3° from a and 6.5 + 3.4i nearly perpendicular to the ab plane. Its lower end is set by the positive ε₁, and just beyond it ε is 5.2 + 5.2i nearly perpendicular to the ab plane. Its upper end is set by the negative ε₁, and just beyond it ε is −6.6 + 6.6i at 3° from a."]}, "run_times": {"this_property": ["r²SCAN single point with independent-particle optics (12 atoms, 8×8×8 k-mesh, 115 bands, k·p interpolation between the k-points): 41 s on 16 vCPUs (Intel Xeon)."]}}